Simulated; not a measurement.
{"formula": "Ti6Zn7", "space_group": "R-3m", "property": "plasma frequency and Fermi velocity", "method": {"name": "r²SCAN", "program": "The DFT code and BoltzTraP2 26.3.1", "known_error": "In our tests on 28 metals, its plasma frequencies missed the measured ones by 13% in the median and were mostly too high, most of all in the magnets Fe and FeSn, at 1.7 and 2.6 times the measured."}, "notes": ["BoltzTraP2 interpolated the bands from 1169 irreducible k-points. The sums over the Fermi surface are at 300 K, without spin–orbit coupling. The plasma frequency is Drude's, unscreened. All electrons are taken to have one mean free path λ, which isn't calculated. Correlations that make electrons heavier are left out.", "These are the figures of the magnetic order that is given, and can change much with that order.", "The remaining notes are on the crystal's structure and ground state.", "r²SCAN can give a metal moments that are too large, or that the real one lacks, and can choose the wrong order."], "caution": "The crystal's structure or ground state is in some doubt; see the notes after the results.", "values": {"plasma_frequency_eV": 2.8, "rms_fermi_velocity_1e5_m_per_s": 2.77, "resistivity_times_mean_free_path_1e-16_ohm_m2": 19.1, "lowest_plasma_frequency_eV": 1.42, "highest_plasma_frequency_eV": 3.28, "resistivity_times_mean_free_path_along_best_axis_1e-16_ohm_m2": 14.4, "resistivity_times_mean_free_path_along_worst_axis_1e-16_ohm_m2": 54.2}, "structure": {"cell": {"a": 4.999, "c": 27.272}, "sites": [["Ti", "6c", 0, 0, 0.1662], ["Ti", "6c", 0, 0, 0.3508], ["Ti", "6c", 0, 0, 0.4552], ["Zn", "3a", 0, 0, 0], ["Zn", "18h", 0.1647, 0.8353, 0.7428]], "relaxed_in": "r²SCAN", "starting_structure": "a calculated one from the Open Quantum Materials Database"}, "ground_state": {"method": "r²SCAN", "program": "dft", "energy_above_hull_meV_per_atom": 17, "magnetic_order": "antiferromagnetic", "kind_of_order_is_decided_in_this_method": false}, "notes_on_the_results": {"notes": ["The plasma frequency is 3.28 eV in the ab plane and 1.42 along c, with a root mean square of 2.80. On their own k-mesh, these sums have 0.59 states per eV and atom at the Fermi level.", "The resistivity times λ is 14.4 × 10⁻¹⁶ Ω m² in the ab plane and 54.2 along c, with a harmonic mean of 19.1.", "The remaining notes are on the crystal's structure and ground state.", "The magnetic order is undecided, since the lowest states are too close to rank with confidence."]}, "run_times": {"this_property": ["r²SCAN single point with band energies, 11 runs (26 atoms, 256 k-points, spin-polarised): from 33 s (bands at 28 k-points) to 3.2 min (bands at 484 k-points) on 16 vCPUs (AMD EPYC), summing to 26 min.", "BoltzTraP2, band interpolation and Boltzmann transport, 5 runs (26 atoms, 32 bands): from 8 s (28 irreducible k-points) to 19 s (1,169 irreducible k-points) on 4 vCPUs (AMD EPYC), summing to 54 s.", "Together these used 7.0 vCPU-hours."]}}